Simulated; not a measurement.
{"formula": "Cd8Te7Se", "space_group": "F-43m", "property": "core-level shift in X-ray photoemission", "of": {"line": "Se 3d", "reference": "2H-NbSe₂, in space group 194"}, "method": {"name": "r²SCAN without spin–orbit coupling, with a core electron taken out of one atom in a supercell of 64 atoms, and the valence electrons relaxed (ΔSCF). Our own script subtracts the reference crystal's result", "program": "VASP 6.6.1, with our DFT code and pydefect 0.10.1 for a charged supercell's images", "known_error": "In our tests on 31 lines of mostly covalent crystals with a gap and no oxygen or halogen, it missed the measured shifts by 0.3 eV on average, usually too high, and by about 0.9 in diamond, AlN and ZnS, while in ionic oxides most shifts were about 1 eV too high."}, "notes": ["The hole leaves the supercell charged. The screening part includes a correction of +0.21 eV for its periodic images, with the electrons' permittivity of 7.4 that our DFT code gives in r²SCAN.", "Counted from the valence band's top, as the known error's measurements of such crystals are too, a shift tells as much of that top as of the atom's charge. Counted from the Fermi level, as most spectra are, the line would lie higher by up to that top's real distance from the conduction band. The top is r²SCAN's, whose error differs between kinds of state, so a small shift between two crystals with unlike tops may be the functional's.", "If the valence band's top is mainly of the p states of Te, spin–orbit coupling would raise it, and the shift with it, by tenths of an eV.", "A positive shift is a higher binding energy than the reference's. The initial-state part is from the level's depth in the ground state, and the screening part is positive where the hole is screened less well than in the reference. Satellites, vibrations and surfaces are left out.", "The level's depth is from the crystal's own cell, and the screening part from two runs of the supercell with the same settings, with the hole and without. There the hole's atom is a species of its own, and the others may have softer PAW files.", "The reference was calculated at its measured structure.", "The remaining notes are on the crystal's structure and ground state.", "Without spin–orbit coupling, a narrow gap in r²SCAN+rVV10 of a compound of Sb, Te, Hg or Tl can be too wide as well as too narrow.", "With spin–orbit coupling a gap in r²SCAN+rVV10 is usually too narrow, so it needn't be nearer the real one than the gap without."], "caution": "The crystal's structure or ground state is in some doubt; see the notes after the results.", "structure": {"cell": {"a": 12.931}, "sites": [["Cd", "16e", 0.1254, 0.1254, 0.1254], ["Cd", "16e", 0.6201, 0.6201, 0.6201], ["Te", "4a", 0, 0, 0], ["Te", "24g", 0.5011, 0.25, 0.25], ["Se", "4b", 0.5, 0.5, 0.5]], "relaxed_in": "r²SCAN+rVV10", "starting_structure": "an ordered model of a disordered alloy, made by putting other elements into a structure from the Materials Project or the Crystallography Open Database and relaxing it with the learned potential PET-OMat"}, "values": {"binding_energy_from_the_valence_band_top_eV": 53.49, "binding_energy_shift_eV": 0.39, "initial_state_part_eV": -0.12, "screening_part_eV": 0.51, "counted_from": "the valence band's top", "reference_counted_from": "the Fermi level"}, "ground_state": {"method": "r²SCAN+rVV10", "program": "our DFT code", "energy_above_hull_meV_per_atom": 7, "magnetic_order": "none"}, "notes_on_the_results": {"notes": ["The remaining notes are on the crystal's structure and ground state.", "The ground state's band edges weren't searched for again with spin–orbit coupling, so its gap with that may be too wide."]}, "run_times": {"this_property": ["Our DFT code, r²SCAN DFPT permittivity and Born charges with their ground state (16 atoms, 4×4×4 k-mesh, 6×6×6 k-mesh for the density and further k-points of its own for the field's response): 2.4 min on 16 vCPUs (AMD EPYC).", "pydefect, image-charge correction: 2 s on 4 vCPUs (AMD EPYC).", "Its runs, timed or not, include those on its reference."]}}